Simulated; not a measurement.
{"formula": "NaLi2AlF6", "space_group": "R3", "property": "effective masses", "method": {"name": "r²SCAN without spin–orbit coupling or phonons, as the bare bands' conductivity masses, averaged over each edge's carriers at 300 K", "program": "The DFT code and BoltzTraP2 26.3.1", "known_error": "We have no test on bands as narrow as its holes', whose masses depend strongly on the functional, and whose real carriers often hop as small polarons, while in our tests the electrons' masses of 12 semiconductors were 8% off HSE06's."}, "notes": ["A carrier's mass is the harmonic mean over directions.", "The distance to the next band is the least at one k-point, among the states within 0.1 eV of the edge.", "Coordinates of k are in the reciprocal axes of the conventional cell.", "The remaining notes are on the crystal's structure and ground state.", "The gap of a halide in r²SCAN is typically 25 to 35% too narrow, by our tests."], "values": {"electron_mass_mₑ": 0.64, "electron_density_of_states_mass_mₑ": 0.63, "effective_density_of_conduction_states_at_300_K_per_cm3": 1.3e+19, "conduction_bottom_at": "Γ", "distance_to_the_next_conduction_band_eV": 4.25, "hole_mass_mₑ": 30, "hole_masses_by_direction_mₑ": {"in the ab plane": 39, "along c": 21}, "hole_density_of_states_mass_mₑ": 42, "effective_density_of_valence_states_at_300_K_per_cm3": 6.7e+21, "valence_top_at": "zone-boundary point k = (0, 0.5, 1)", "distance_to_the_next_valence_band_eV": 0.0}, "structure": {"cell": {"a": 5.047, "c": 13.905}, "sites": [["Na", "3a", 0, 0, 0], ["Li", "3a", 0, 0, 0.207], ["Li", "3a", 0, 0, 0.7169], ["Al", "3a", 0, 0, 0.5111], ["F", "9b", 0.0316, 0.3629, 0.1081], ["F", "9b", 0.0641, 0.6932, 0.2585]], "relaxed_in": "r²SCAN", "starting_structure": "a calculated one from the Alexandria database"}, "ground_state": {"method": "r²SCAN", "program": "dft", "energy_above_hull_meV_per_atom": 25, "magnetic_order": "none"}, "run_times": {"this_property": ["r²SCAN single point with band energies, 2 runs (10 atoms, 98 k-points): 20 s (bands at 90 k-points) and 21 s (bands at 115 k-points) on 4 vCPUs (Intel Xeon).", "r²SCAN single point with band energies, 3 runs (10 atoms, 98 k-points): from 9 s (bands at 302 k-points) to 14 s (bands at 320 k-points) on 16 vCPUs (Intel Xeon), summing to 32 s.", "BoltzTraP2, band interpolation and Boltzmann transport (10 atoms, 7 bands, 467 irreducible k-points): 10 s on 4 vCPUs (Intel Xeon).", "Together these used 12 vCPU-minutes."]}}